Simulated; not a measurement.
{"formula": "La6Ge2Te3S", "space_group": "C2/m", "property": "plasma frequency and Fermi velocity", "method": {"name": "r²SCAN+rVV10", "program": "The DFT code and BoltzTraP2 26.3.1", "known_error": "In our tests on 28 metals, its plasma frequencies missed the measured ones by 13% in the median and were mostly too high, most of all in the magnets Fe and FeSn, at 1.7 and 2.6 times the measured."}, "notes": ["BoltzTraP2 interpolated the bands from 1171 irreducible k-points. The sums over the Fermi surface are at 300 K, without spin–orbit coupling. The plasma frequency is Drude's, unscreened. All electrons are taken to have one mean free path λ, which isn't calculated. Correlations that make electrons heavier are left out."], "structure": {"cell": {"a": 19.582, "b": 4.431, "c": 8.992, "beta": 104.97}, "sites": [["La", "4i", 0.1609, 0, 0.5973], ["La", "4i", 0.1723, 0, 0.0686], ["La", "4i", 0.4936, 0, 0.2651], ["Ge", "4i", 0.3357, 0, 0.1716], ["Te", "2a", 0, 0, 0], ["Te", "4i", 0.3338, 0, 0.6665], ["S", "2c", 0, 0, 0.5]], "relaxed_in": "r²SCAN+rVV10", "starting_structure": "a calculated one from the Alexandria database"}, "values": {"plasma_frequency_eV": 3.05, "rms_fermi_velocity_1e5_m_per_s": 5.45, "resistivity_times_mean_free_path_1e-16_ohm_m2": 29.9, "lowest_plasma_frequency_eV": 2.66, "highest_plasma_frequency_eV": 3.25, "resistivity_times_mean_free_path_along_best_axis_1e-16_ohm_m2": 26.2, "resistivity_times_mean_free_path_along_worst_axis_1e-16_ohm_m2": 37.0}, "ground_state": {"method": "r²SCAN+rVV10", "program": "dft", "energy_above_hull_meV_per_atom": 17, "magnetic_order": "none"}, "notes_on_the_results": {"notes": ["The plasma frequency is 3.25 eV along b, 3.20 at 15° from [101] and 2.66 at 26° from c, with a root mean square of 3.05. On their own k-mesh, these sums have 0.37 states per eV and atom at the Fermi level.", "The resistivity times λ is 26.2 × 10⁻¹⁶ Ω m² along b, 28.6 at 16° from [101] and 37.0 at 25° from [10−1], with a harmonic mean of 29.9."]}, "run_times": {"this_property": ["r²SCAN+rVV10 single point with band energies, 7 runs (12 atoms, 135 k-points): from 18 s (bands at 69 k-points) to 74 s (bands at 1,171 k-points) on 16 vCPUs (AMD EPYC), summing to 4.3 min.", "BoltzTraP2, band interpolation and Boltzmann transport, 4 runs (12 atoms, 4 bands): from 3 s (69 irreducible k-points) to 8 s (1,171 irreducible k-points) on 4 vCPUs (AMD EPYC), summing to 18 s.", "Together these used 71 vCPU-minutes."]}}